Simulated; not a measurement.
{"formula": "Rb2Cu2TiS4", "space_group": "P4_2/mcm", "property": "the band gap in LAK, TASK, mTASK or HLE17, semilocal stand-ins for a hybrid", "method": {"name": "a meta-GGA made for gaps, starting from the crystal as relaxed in r²SCAN", "program": "VASP 6.6.1", "settings": {"functional": "mTASK"}, "run_in": "mTASK", "in_general": "Each meta-GGA is self-consistent on the ground state's structure and magnetic order, without spin–orbit coupling. Against measured gaps, our mean signed errors for s–p semiconductors and for insulators over 4.5 eV were: TASK +0.1 and −0.5 eV, mTASK +0.4 and +0.5, LAK −0.2 and −2.4, HLE17 −0.3 and −1.7, and r²SCAN −0.6 and −2.5. All were low for oxides with empty d shells, and TASK averaged −0.7 in oxides and fluorides. VASP gives the levels, and our own scripts find the band edges. Any check in GPAW calls Libxc through a wrapper of our own for LAK and HLE17, and makes some of its PAW files afresh."}, "values": {"band_gap_in_mTASK_in_eV": 2.37, "excess_of_the_least_direct_gap_over_the_band_gap_in_mTASK_in_eV": 0.15}, "structure": {"cell": {"a": 5.591, "c": 13.294}, "sites": [["Rb", "4i", 0.2611, 0.2611, 0], ["Cu", "4e", 0, 0.5, 0.25], ["Ti", "2b", 0, 0, 0.25], ["S", "8o", 0.2387, 0.2387, 0.3454]], "relaxed_in": "r²SCAN", "starting_structure": "a measured one from the Crystallography Open Database"}, "notes_on_the_results": {"notes": ["Band gap in mTASK, by VASP, on the structure that r²SCAN gave: 2.37 eV, indirect, from M to Γ. The least direct gap is 2.51 eV, at M.", "Band gap in r²SCAN itself, by our DFT code in the ground state: 1.85 eV, indirect, from M to Γ."]}, "run_times": {"this_calculation": ["VASP, mTASK ground state and band-edge search (18 atoms, 32 k-points): 12 min on 16 vCPUs (AMD EPYC)."]}}